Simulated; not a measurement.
{"formula": "MgPdAgGa", "space_group": "F-43m", "property": "surface energy and work function", "of": {"face": "(1 1 1)", "terminations": ["Ag, with Ga at 0.91 Å beneath it as cut", "Mg, with Pd at 0.91 Å beneath it as cut"]}, "method": {"name": "r²SCAN on a slab", "program": "dft", "known_error": "In our r²SCAN tests, work functions were 0.2 eV too low on average and up to 0.7 (37 faces of 16 crystals), and five elements' mean surface energies within 21% of measurement; compounds' are untested."}, "notes": ["The surface stress is rough: in our test on one face of a metal, it went from 0.8 to 1.9 N/m with the mesh and the thickness.", "The cut breaks 17.3 Mg–Ag (2.74 Å), 17.3 Mg–Ga (3.16 Å), 17.3 Pd–Ag (3.16 Å), 5.8 Ag–Ga (2.74 Å), 5.8 Mg–Pd (2.74 Å) and 5.8 Pd–Ga (2.74 Å) bonds per nm², for the two new faces together.", "The slab's two sides differ, so its energy and stress are their means, and any pair of numbers is in the order of the terminations.", "The slab is bare and stoichiometric. A learned potential (PET-OMat) chose its cut and starting positions, from which r²SCAN relaxed it, with its middle held. A reconstruction may have been missed, and no other thickness was tried."], "structure": {"cell": {"a": 6.327}, "sites": [["Mg", "4a", 0, 0, 0], ["Pd", "4c", 0.25, 0.25, 0.25], ["Ag", "4d", 0.75, 0.75, 0.75], ["Ga", "4b", 0.5, 0.5, 0.5]], "relaxed_in": "r²SCAN", "starting_structure": "a calculated one from the Open Quantum Materials Database", "slab": {"atoms": 16, "thickness_A": 14.6, "surface_cell": {"a": 4.47, "b": 4.47, "gamma": 120.0}}}, "values": {"mean_surface_energy_J_per_m2": 1.09, "work_function_eV": [3.99, 3.34], "mean_tensile_surface_stress_averaged_over_directions_N_per_m": 2.4, "outer_atoms_move_out_from_slab_middle_A": [{"Ag": -0.16}, {"Mg": -0.03}]}, "ground_state": {"method": "r²SCAN", "program": "dft", "energy_above_hull_meV_per_atom": 40, "magnetic_order": "none"}, "notes_on_the_results": {"notes": ["Another cut of this face gives 1.1 J/m², as the mean of its two sides."]}, "run_times": {"this_property": ["The learned potential PET-OMat, first guess at the structure, which DFT may not use (4 atoms): 5 s on 4 vCPUs (AMD EPYC).", "The learned potential PET-OMat, screening and relaxations of candidate slabs, 3 runs (at most 112 atoms): from 35 s (1 face) to 2.5 min (8 faces) on 16 vCPUs, summing to 3.9 min.", "r²SCAN relaxation in a fixed cell, 5 runs (cell with vacuum): from 9 s (16 atoms, 81 k-points, 4 steps) to 52 s (32 atoms, 45 k-points, 4 steps) on 16 vCPUs, summing to 2.6 min.", "r²SCAN single point, 6 runs: from 13 s (16 atoms, 169 k-points, cell with vacuum) to 45 s (20 atoms, 169 k-points, cell with vacuum) on 16 vCPUs, summing to 3.5 min.", "r²SCAN single point, 4 runs: from 30 s (4 atoms, 3,042 k-points) to 60 s (4 atoms, 3,393 k-points) on 4 vCPUs (AMD EPYC), summing to 2.9 min.", "Together these used 2.8 vCPU-hours.", "These runs were for 5 cuts of its faces together."]}}